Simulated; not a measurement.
{"formula": "C8H20N2O2Sn", "space_group": "Aea2", "property": "orbital make-up of the electronic states", "method": {"name": "r²SCAN+rVV10, with Löwdin's projections of the states", "program": "our DFT code", "known_error": "In our tests on 61 crystals, our DFT code and VASP agreed within 0.05 eV on a centre and 1 point on a share nine times in ten, but another choice of orbitals often changes a share by 10 to 60% of itself, and typically moves a centre by 0.1 eV, or by 0.3 for an early metal's d and 0.7 for a metal's p."}, "notes": ["Our DFT code projects the states on free atoms' orbitals, made orthogonal by Löwdin's method, and our own script averages over energy, so counts and shares are approximate.", "A shell's centre is the mean energy of the middle 80% of its filled states, over all its element's atoms, and its marks are the means around their 10% and 90% points. Its count includes its share of the bonds, so a formally empty shell has one too.", "Energies are from the valence-band top, and states are counted down to −12 eV, or −17 for Sn 5s. A shell may have gaps between its marks, so its centre is a mean and needn't be a level. Weight in a distant band can pull a mark far out, and the centre too.", "The shares of the highest filled and the lowest empty state are means over any states that are degenerate with them. Those within 0.3 eV can differ, since a flatter band nearby can outweigh that state.", "The rest of the states lies in shells that aren't named, such as most elements' outer s, or in no orbital, as between the atoms.", "These states are calculated without spin–orbit coupling, which would split Sn 5p.", "The remaining notes are on the crystal's structure and ground state.", "In a crystal of molecules, the gap in r²SCAN+rVV10 was typically 35 to 45% narrower than by G₀W₀ in our tests."], "caution": "Some of these results are doubtful; see the notes after them.", "values": {"filled_shells": {"N 2p": {"electrons_per_atom": 3.2, "centre_eV": -5.17, "lower_mark_eV": -8.6, "upper_mark_eV": -1.2}, "H 1s": {"electrons_per_atom": 0.7, "centre_eV": -5.93, "lower_mark_eV": -10.4, "upper_mark_eV": -2.7}, "Sn 5s": {"electrons_per_atom": 1.6, "centre_eV": -3.96, "lower_mark_eV": -8.5, "upper_mark_eV": -0.2}, "Sn 5p": {"electrons_per_atom": 1.4, "centre_eV": -2.04, "lower_mark_eV": -6.6, "upper_mark_eV": -0.2}, "C 2p": {"electrons_per_atom": 3.0, "centre_eV": -5.94, "lower_mark_eV": -8.7, "upper_mark_eV": -3.7}, "O 2p": {"electrons_per_atom": 4.8, "centre_eV": -2.98, "lower_mark_eV": -7.2, "upper_mark_eV": -0.8}}, "shares_within_0.3_eV_of_the_valence_band_top_percent": {"O 2p": 23, "Sn 5p": 22, "Sn 5s": 22, "N 2p": 15, "H 1s": 7, "C 2p": 6, "the rest": 5}, "shares_within_0.3_eV_of_the_conduction_band_bottom_percent": {"Sn 5p": 50, "H 1s": 13, "C 2p": 7, "O 2p": 6, "N 2p": 1, "the rest": 23}, "shares_of_the_highest_filled_state_percent": {"Sn 5p": 24, "Sn 5s": 23, "O 2p": 20, "N 2p": 16, "C 2p": 7, "H 1s": 6, "the rest": 5}, "shares_of_the_lowest_empty_state_percent": {"Sn 5p": 55, "H 1s": 13, "C 2p": 7, "O 2p": 5, "the rest": 20}}, "structure": {"cell": {"a": 11.47, "b": 10.006, "c": 9.951}, "sites": [["N", "8b", 0.0893, 0.2112, 0], ["H", "8b", 0.0298, 0.1476, 0.4261], ["H", "8b", 0.0619, 0.212, 0.5881], ["H", "8b", 0.0527, 0.4073, 0.0672], ["H", "8b", 0.0751, 0.1665, 0.2025], ["H", "8b", 0.1327, 0.2807, 0.8073], ["H", "8b", 0.208, 0.2488, 0.1581], ["H", "8b", 0.2345, 0.0057, 0.2142], ["H", "8b", 0.2341, 0.3281, 0.936], ["H", "8b", 0.2305, 0.1618, 0.8749], ["H", "8b", 0.2209, 0.0429, 0.5494], ["Sn", "4a", 0, 0, 0.9262], ["C", "8b", 0.0079, 0.3216, 0.022], ["C", "8b", 0.1446, 0.1722, 0.1276], ["C", "8b", 0.1768, 0.2484, 0.899], ["C", "8b", 0.2013, 0.0352, 0.1145], ["O", "8b", 0.123, 0.4396, 0.5672]], "relaxed_in": "r²SCAN+rVV10", "starting_structure": "a measured one from the Crystallography Open Database"}, "ground_state": {"method": "r²SCAN+rVV10", "program": "our DFT code", "energy_above_hull_meV_per_atom": 153, "magnetic_order": "none"}, "notes_on_the_results": {"notes": ["What a shell has below the lowest energy that is counted, as in the 2s bands of N, O and F, is left out, so its count can be short. That limit may run through a band here, so the marks and centres of H 1s may depend on it."]}, "run_times": {"this_property": ["Our DFT code, r²SCAN+rVV10 single point with density of states (66 atoms, 48 k-points, 320-point k-mesh for the density of states): 1.9 min on 16 vCPUs (AMD EPYC)."]}}